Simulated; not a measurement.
{"formula": "TlBiS2", "space_group": "R-3m", "property": "point defect", "of": {"defect": "interstitial Tl"}, "method": {"name": "r²SCAN+rVV10 supercell at one k-point, searched from several starting structures in PBEsol, corrected for its size, and set against HSE06's band edges", "program": "VASP 6.6.1, with our DFT code for the band edges and the permittivity, and pydefect 0.10.1 for the correction"}, "notes": ["Charges from +1 to −1 were calculated, in a supercell of 48 atoms whose images lie 11.3 Å apart. There, at one mean-value k-point, away from Γ, VASP relaxed six defect structures with PBEsol, and then, with r²SCAN+rVV10, the best at each charge that the defect held. A relaxation stops, often at its first step in the second functional, once it is predicted to gain under 4 meV more in the first or 8 meV in the second, and that gain is counted. One that runs out of steps may have up to 50 meV left. The size correction (after Kumagai and Oba) uses a static permittivity of 63 to 101 by axis.", "Only its likeliest places were calculated, so a lower one may have been missed. Only the nearest neighbours are listed, so longer bonds may be left out.", "The remaining notes are on the crystal's structure and ground state.", "The ground state's two gaps alone don't show whether spin–orbit coupling has inverted the bands.", "Without spin–orbit coupling, the gap in r²SCAN+rVV10 of a compound of Pb, Bi or Po can be far wider than the real one, as it is in PbTe and Bi₂Te₃.", "With spin–orbit coupling a gap in r²SCAN+rVV10 is usually too narrow, unless the bands are inverted, so it needn't be nearer the real one than the gap without."], "values": {"host_band_gap_eV": 0.83, "stable_charges": [1, 0], "transition_levels": [{"charges": "+1/0", "above_valence_band_eV": 0.83, "below_conduction_band_eV": 0.0, "kind": "shallow donor"}], "formation_energy_with_fermi_level_at_valence_band_top_eV": {"+1": 0.97, "0": 1.81}, "formation_energy_with_fermi_level_in_mid_gap_eV": 1.39, "growth_for_these_energies": {"favours_the_defect": "most", "chemical_potentials_from_elements_at_0_K_eV": {"Tl": -0.25}, "in_equilibrium_with": ["elemental Bi", "solid Tl₄Bi₂S₅ from the Materials Project"]}, "opposite_growth": {"chemical_potentials_from_elements_at_0_K_eV": {"Tl": -0.87}, "in_equilibrium_with": ["elemental S", "solid Bi₂S₃ from the Materials Project"], "adds_to_formation_energy_eV": 0.62}}, "structure": {"cell": {"a": 4.095, "c": 22.098}, "sites": [["Tl", "3a", 0, 0, 0], ["Bi", "3b", 0, 0, 0.5], ["S", "6c", 0, 0, 0.2376]], "relaxed_in": "r²SCAN+rVV10", "starting_structure": "a measured one from the Crystallography Open Database"}, "ground_state": {"method": "r²SCAN+rVV10", "program": "our DFT code", "energy_above_hull_meV_per_atom": 0, "magnetic_order": "none"}, "notes_on_the_results": {"notes": ["Aligned by the mean electrostatic potential, HSE06's valence-band top lies 0.15 eV below r²SCAN+rVV10's, and its conduction-band bottom 0.07 eV above r²SCAN+rVV10's, whose gap is 0.61 eV with the supercell's settings. These values leave out spin–orbit coupling, which narrows the ground state's gap by 0.52 eV. Unless it is said below, a deep level stays put while those edges move, so its depth changes by that edge's shift.", "The level (+1/0) is shallow: no deeper state of its electron was found by a search that began in PBEsol, and a hydrogen-like model with a calculated band mass of 0.2 free-electron masses binds it by under 0.01 eV.", "At a charge of +1, it has 4 S at 2.91 to 2.97 Å, 3 Tl at 3.01 to 3.04 Å and 1 Bi at 3.33 Å.", "From its element at 0 K, whatever else that would form, it costs 0.25 eV less."], "on_the_method": {"known_error": "This sort of defect wasn't checked systematically, but donors' levels deeper than 0.1 eV were 0.4 eV from measured ones on average, and anion vacancies' 0.6 eV; formation energies were 0.5 eV off for Schottky and Frenkel pairs, nearly all in halides, and a like calculation of neutral oxygen vacancies was 0.8 eV off."}}, "run_times": {"this_property": ["Our DFT code, r²SCAN single point, 2 runs (4 atoms): 3 s (100 k-points) and 3 s (392 k-points) on 4 vCPUs (AMD EPYC).", "Our DFT code, r²SCAN single point with band energies, 2 runs (4 atoms, 256 k-points): 3 s (bands at 14 k-points) and 5 s (bands at 150 k-points) on 4 vCPUs (AMD EPYC).", "Our DFT code, HSE06 single point with band energies (4 atoms, 196 k-points, bands at 1 k-point): 44 s on 16 vCPUs (Intel Xeon).", "Our DFT code, r²SCAN single point with band energies (4 atoms, 196 k-points, bands at 4 k-points): 7 s on 4 vCPUs (Intel Xeon).", "Our DFT code, r²SCAN DFPT Γ-point phonons, permittivity and Born charges with their ground state (4 atoms, 392 k-points, further k-points of its own for the field's response): 30 s on 16 vCPUs (Intel Xeon).", "Our DFT code, r²SCAN DFPT Γ-point phonons with their ground state (4 atoms, 1,728 k-points): 38 s on 16 vCPUs (Intel Xeon).", "pydefect, finite-size charge corrections, 6 runs: 2 to 3 s each on 4 vCPUs (AMD EPYC), summing to 15 s.", "Its runs, timed or not, include those on the perfect crystal, and any on an element, but not those behind its hull of competing phases."]}}